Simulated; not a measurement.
{"material": "amorphous Al₁O₀.₃₃N₀.₇₈ on Ge", "family": "amorphous insulators on silicon, germanium and other cubic channels", "design": {"channel": "Ge", "host": "Al", "guest": null, "share": 0.1, "nitrogen": 0.7}, "what": "one periodic stack of amorphous Al₁O₀.₃₃N₀.₇₈ and Ge(001), with two interfaces", "formula": "Al82Ge88N72O31", "method": "A stack is periodic, with two abrupt interfaces on Ge(001), and has no native oxide, interlayer, hydrogen or fixed charge. The insulator has just enough extra anions to take the electrons of the faces' cut bonds. The insulator was melted and quenched between the faces by the learned potential PET-MAD, with every mass set to 25 u, under restraints that keep the channel whole, its back bonds free of anions, the anions apart and the film unpolarised. Then r²SCAN relaxed it for up to about eight steps at one k-point, with the channel's inner planes held, and lined up the two sides by the potentials at their atoms. The insulator's edges are medians over 6 cells of the glass alone, which PET-MAD quenched and r²SCAN relaxed. They are from PBE0 with 1/ε∞ of exact exchange, in one snapshot of PET-MAD's zero-point and 300 K vibrations. The channel's edges are HSE06's at r²SCAN's lattice, with the valence edge raised as spin–orbit coupling raises r²SCAN's. The code is our DFT code, but for the channel's lattice and spin–orbit shift and the glass's ε∞, which are VASP's.", "check_against_measurements": {"summary": "This method failed its check, against internal photoemission from one group on 12 channels and photoemission from seven groups on silicon. Between channels, a change in the insulator's conduction edge over the channel's valence edge was 0.68 eV off (root mean square), where 0.5 was allowed and predicting no change gives 0.70. A change of insulator was 0.69 eV off for electrons, against 0.64, and 0.87 for holes, against 0.92. Without silica, both were about twice as far off as predicting no change. Against internal photoemission, the conduction edges of insulators other than silica lay 0.5 eV too low on silicon, on average, and 0.5 eV too high on germanium. Barriers for holes were 0.7 eV too high on average, and Al₂O₃'s and HfO₂'s on silicon 0.9 to 2.3 eV too high. Nine of the alloy channels weren't compared, SiGe among them. The channel's gap, which the barrier for electrons subtracts, is unchecked, as are the density, the permittivity and the bonds.", "properties": {}}, "caveats": ["The potential feels no long-range field, and it sets where the ions near the interface end up, and so the interface's dipole. Melting eight pairs again in r²SCAN moved their mean barriers by up to 0.7 eV, and the standard errors leave that out.", "A stack has a gap if r²SCAN gives it over 0.3 eV at its one k-point. The others are averaged in, and the mean is unsound if they are the majority.", "By our own rule, a cell is partly crystallised if its cations' strongest Bragg peak is over half a perfect crystal's. Glassy ones have 0.15 to 0.4 of it, and some lie between.", "The hybrid's gaps of these glasses can miss those of real films by about 2 eV either way. Silica's is 9.9 eV against a measured 8.9 (Afanas'ev and Stesmans, 2000)."], "this_stack": {"electron_barrier_ev": null, "hole_barrier_ev": null, "r2scan_gap_at_one_k_point_ev": 0.022}, "mean_of_all_stacks": {"electron_barrier_ev": null, "hole_barrier_ev": null, "percent_with_a_gap": 10.0}, "partly_crystallised": false, "strongest_bragg_peak_of_the_cations": 0.179, "mean_atom_of_the_channel_faces": {"bonds_to_insulator_anions": 1.625, "bonds_to_insulator_cations": 0.25, "bonds_along_the_face": 0.25, "share_with_under_four_bonds": 0.125}, "largest_force_left_ev_angstrom": 0.119, "quench_ps": 13.8, "structure_from_learned_potential": {"lattice_angstrom": [[11.361, 0.0, 0.0], [0.0, 11.361, 0.0], [0.0, 0.0, 32.466]], "sites_fractional": [["Ge", 0.0031, 0.0204, 0.4303], ["Ge", 0.3117, 0.3139, 0.4561], ["Ge", 0.9495, 0.4674, 0.4513], ["Ge", 0.2567, 0.769, 0.434], ["Ge", 0.5681, 0.0395, 0.4433], ["Ge", 0.7613, 0.2635, 0.4406], ["Ge", 0.4877, 0.4955, 0.4415], ["Ge", 0.7933, 0.7935, 0.4307], ["Ge", 0.1298, 0.3774, 0.4052], ["Ge", 0.3879, 0.14, 0.4058], ["Ge", 0.128, 0.8837, 0.3885], ["Ge", 0.3808, 0.6334, 0.3954], ["Ge", 0.6244, 0.3799, 0.3956], ["Ge", 0.8813, 0.1508, 0.39], ["Ge", 0.6368, 0.8904, 0.392], ["Ge", 0.8786, 0.6179, 0.3954], ["Ge", 0.0157, 0.2655, 0.3505], ["Ge", 0.264, 0.0132, 0.3527], ["Ge", 0.0019, 0.7479, 0.3501], ["Ge", 0.2477, 0.5032, 0.3541], ["Ge", 0.5012, 0.2514, 0.3525], ["Ge", 0.7601, 0.0131, 0.3488], ["Ge", 0.5069, 0.7572, 0.3513], ["Ge", 0.7488, 0.5026, 0.3508], ["Ge", 0.125, 0.125, 0.3062], ["Ge", 0.375, 0.375, 0.3062], ["Ge", 0.125, 0.625, 0.3062], ["Ge", 0.375, 0.875, 0.3062], ["Ge", 0.625, 0.125, 0.3062], ["Ge", 0.875, 0.375, 0.3062], ["Ge", 0.625, 0.625, 0.3062], ["Ge", 0.875, 0.875, 0.3062], ["Ge", 0.0, 0.0, 0.2624], ["Ge", 0.25, 0.25, 0.2624], ["Ge", 0.0, 0.5, 0.2624], ["Ge", 0.25, 0.75, 0.2624], ["Ge", 0.5, 0.0, 0.2624], ["Ge", 0.75, 0.25, 0.2624], ["Ge", 0.5, 0.5, 0.2624], ["Ge", 0.75, 0.75, 0.2624], ["Ge", 0.125, 0.375, 0.2187], ["Ge", 0.375, 0.125, 0.2187], ["Ge", 0.125, 0.875, 0.2187], ["Ge", 0.375, 0.625, 0.2187], ["Ge", 0.625, 0.375, 0.2187], ["Ge", 0.875, 0.125, 0.2187], ["Ge", 0.625, 0.875, 0.2187], ["Ge", 0.875, 0.625, 0.2187], ["Ge", 0.0, 0.25, 0.175], ["Ge", 0.25, 0.0, 0.175], ["Ge", 0.0, 0.75, 0.175], ["Ge", 0.25, 0.5, 0.175], ["Ge", 0.5, 0.25, 0.175], ["Ge", 0.75, 0.0, 0.175], ["Ge", 0.5, 0.75, 0.175], ["Ge", 0.75, 0.5, 0.175], ["Ge", 0.125, 0.125, 0.1312], ["Ge", 0.375, 0.375, 0.1312], ["Ge", 0.125, 0.625, 0.1312], ["Ge", 0.375, 0.875, 0.1312], ["Ge", 0.625, 0.125, 0.1312], ["Ge", 0.875, 0.375, 0.1312], ["Ge", 0.625, 0.625, 0.1312], ["Ge", 0.875, 0.875, 0.1312], ["Ge", 0.0088, 0.9897, 0.0878], ["Ge", 0.2539, 0.2461, 0.0867], ["Ge", 0.9955, 0.4956, 0.0885], ["Ge", 0.2641, 0.7341, 0.0899], ["Ge", 0.5032, 0.9987, 0.087], ["Ge", 0.7601, 0.2424, 0.0875], ["Ge", 0.4994, 0.5019, 0.0863], ["Ge", 0.7455, 0.7513, 0.0843], ["Ge", 0.1213, 0.3709, 0.0469], ["Ge", 0.3708, 0.1105, 0.0418], ["Ge", 0.1431, 0.859, 0.0496], ["Ge", 0.3703, 0.6131, 0.0382], ["Ge", 0.6311, 0.3723, 0.0475], ["Ge", 0.8714, 0.0987, 0.0436], ["Ge", 0.6227, 0.881, 0.0387], ["Ge", 0.869, 0.6138, 0.0426], ["Ge", 0.0334, 0.1988, 0.0124], ["Ge", 0.2985, 0.9313, 0.0035], ["Ge", 0.0294, 0.7194, 0.0102], ["Ge", 0.2134, 0.4999, 0.9947], ["Ge", 0.5232, 0.2278, 0.0072], ["Ge", 0.7364, 0.0213, 0.9893], ["Ge", 0.4687, 0.7743, 0.9982], ["Ge", 0.7454, 0.4867, 0.9959], ["N", 0.8299, 0.0548, 0.7664], ["N", 0.9915, 0.4929, 0.5742], ["N", 0.9593, 0.6373, 0.6645], ["N", 0.5616, 0.5419, 0.4886], ["O", 0.4163, 0.9873, 0.803], ["N", 0.033, 0.8491, 0.901], ["N", 0.2425, 0.2867, 0.5057], ["O", 0.471, 0.7913, 0.8468], ["Al", 0.7048, 0.2633, 0.5973], ["N", 0.5445, 0.4789, 0.8193], ["N", 0.0669, 0.823, 0.5117], ["Al", 0.2895, 0.3258, 0.7314], ["O", 0.0629, 0.9837, 0.7684], ["Al", 0.5368, 0.7948, 0.8984], ["Al", 0.7856, 0.3869, 0.5357], ["Al", 0.5537, 0.5819, 0.9256], ["N", 0.0051, 0.5691, 0.4893], ["N", 0.0578, 0.4966, 0.7307], ["N", 0.4884, 0.6757, 0.7767], ["N", 0.1729, 0.1118, 0.6495], ["N", 0.8924, 0.6617, 0.913], ["O", 0.4779, 0.1582, 0.8454], ["N", 0.8549, 0.2698, 0.5712], ["Al", 0.1819, 0.3852, 0.8704], ["N", 0.596, 0.4254, 0.7375], ["Al", 0.6455, 0.2928, 0.9413], ["O", 0.9457, 0.1392, 0.6996], ["N", 0.6346, 0.6564, 0.8805], ["Al", 0.7115, 0.5604, 0.7351], ["Al", 0.0918, 0.3161, 0.9422], ["Al", 0.9066, 0.865, 0.5007], ["Al", 0.947, 0.9973, 0.7301], ["Al", 0.3444, 0.7655, 0.7049], ["Al", 0.8415, 0.2118, 0.7914], ["O", 0.4487, 0.9569, 0.5715], ["N", 0.7166, 0.006, 0.6883], ["Al", 0.5474, 0.9253, 0.8269], ["N", 0.689, 0.7128, 0.7062], ["N", 0.4121, 0.4579, 0.5551], ["Al", 0.6541, 0.3975, 0.68], ["N", 0.1391, 0.5334, 0.891], ["Al", 0.9581, 0.475, 0.6865], ["N", 0.1013, 0.1667, 0.9658], ["Al", 0.4708, 0.5136, 0.7648], ["Al", 0.0686, 0.081, 0.6054], ["Al", 0.3323, 0.1878, 0.6425], ["Al", 0.442, 0.9124, 0.6584], ["N", 0.6448, 0.77, 0.5537], ["Al", 0.6687, 0.6513, 0.5113], ["N", 0.9026, 0.9039, 0.4462], ["Al", 0.3525, 0.2305, 0.8234], ["Al", 0.7628, 0.7427, 0.591], ["Al", 0.9619, 0.7451, 0.8657], ["N", 0.9868, 0.6267, 0.8246], ["Al", 0.4995, 0.3959, 0.5988], ["Al", 0.1686, 0.1062, 0.7622], ["Al", 0.2838, 0.6121, 0.8967], ["N", 0.6915, 0.2421, 0.6574], ["Al", 0.4171, 0.4779, 0.8525], ["N", 0.6849, 0.1421, 0.4655], ["N", 0.3055, 0.885, 0.467], ["Al", 0.7689, 0.5688, 0.8954], ["N", 0.6608, 0.1695, 0.9848], ["N", 0.6345, 0.8916, 0.7811], ["N", 0.2901, 0.8434, 0.6569], ["N", 0.3347, 0.342, 0.8645], ["Al", 0.1418, 0.487, 0.5487], ["Al", 0.8192, 0.1277, 0.6656], ["N", 0.2362, 0.3848, 0.9566], ["N", 0.0788, 0.0666, 0.4762], ["O", 0.8006, 0.4596, 0.8569], ["Al", 0.7081, 0.4276, 0.8065], ["N", 0.7889, 0.96, 0.9405], ["N", 0.3064, 0.3222, 0.6743], ["N", 0.9176, 0.7213, 0.5719], ["N", 0.6401, 0.3809, 0.566], ["Al", 0.7921, 0.635, 0.6676], ["Al", 0.3708, 0.3529, 0.9257], ["N", 0.2166, 0.1359, 0.8164], ["N", 0.5307, 0.7267, 0.9509], ["N", 0.559, 0.8225, 0.6358], ["O", 0.8207, 0.9655, 0.5334], ["Al", 0.3176, 0.3236, 0.5562], ["Al", 0.0196, 0.5597, 0.9299], ["N", 0.7434, 0.6019, 0.7898], ["N", 0.4169, 0.5137, 0.9104], ["N", 0.2605, 0.0008, 0.7322], ["Al", 0.4974, 0.0929, 0.5931], ["O", 0.0756, 0.1732, 0.5629], ["O", 0.775, 0.5468, 0.5302], ["N", 0.546, 0.9876, 0.4982], ["O", 0.4977, 0.3231, 0.961], ["Al", 0.0049, 0.6218, 0.6108], ["N", 0.5281, 0.4656, 0.6494], ["Al", 0.6959, 0.0261, 0.9008], ["Al", 0.8748, 0.7103, 0.7906], ["Al", 0.2771, 0.9878, 0.8303], ["N", 0.0898, 0.3914, 0.8233], ["N", 0.1911, 0.732, 0.7296], ["O", 0.8767, 0.8362, 0.8289], ["O", 0.241, 0.9961, 0.8833], ["O", 0.2246, 0.9632, 0.9562], ["Al", 0.3849, 0.4893, 0.6795], ["O", 0.0582, 0.9249, 0.5989], ["Al", 0.56, 0.2704, 0.7608], ["N", 0.4135, 0.6697, 0.6009], ["O", 0.2437, 0.8428, 0.809], ["Al", 0.2734, 0.6939, 0.6289], ["N", 0.1861, 0.3737, 0.5859], ["Al", 0.931, 0.4645, 0.8252], ["Al", 0.6843, 0.8536, 0.669], ["Al", 0.8219, 0.0954, 0.568], ["N", 0.3001, 0.5985, 0.8365], ["N", 0.5465, 0.9572, 0.8923], ["N", 0.884, 0.3678, 0.7824], ["N", 0.3301, 0.4831, 0.7379], ["N", 0.4115, 0.237, 0.5934], ["Al", 0.5972, 0.1472, 0.5148], ["N", 0.2252, 0.6036, 0.5258], ["Al", 0.4255, 0.0057, 0.746], ["N", 0.1052, 0.613, 0.9773], ["Al", 0.6368, 0.18, 0.8446], ["N", 0.7576, 0.7722, 0.4857], ["Al", 0.6769, 0.8928, 0.5177], ["N", 0.4654, 0.8734, 0.7164], ["Al", 0.1962, 0.5669, 0.7188], ["N", 0.0251, 0.9067, 0.6862], ["N", 0.6898, 0.4704, 0.9429], ["Al", 0.5756, 0.781, 0.7444], ["Al", 0.0784, 0.2193, 0.6838], ["Al", 0.1585, 0.151, 0.5163], ["Al", 0.1865, 0.8675, 0.9114], ["Al", 0.8593, 0.9965, 0.8193], ["O", 0.8106, 0.8299, 0.6357], ["O", 0.1254, 0.247, 0.8923], ["N", 0.6364, 0.1855, 0.9011], ["N", 0.8988, 0.0702, 0.6195], ["Al", 0.1368, 0.5681, 0.8321], ["N", 0.8409, 0.3629, 0.4771], ["Al", 0.0432, 0.3714, 0.7643], ["Al", 0.1881, 0.9624, 0.6766], ["Al", 0.5901, 0.1188, 0.6805], ["O", 0.5052, 0.2679, 0.5038], ["Al", 0.6029, 0.6372, 0.8214], ["Al", 0.9062, 0.8355, 0.9361], ["O", 0.4367, 0.6465, 0.6875], ["Al", 0.499, 0.8036, 0.5803], ["N", 0.7914, 0.4852, 0.6917], ["O", 0.9371, 0.8253, 0.9881], ["N", 0.2362, 0.5563, 0.6606], ["Al", 0.2171, 0.1026, 0.9271], ["Al", 0.4806, 0.1075, 0.8981], ["O", 0.9747, 0.4141, 0.9446], ["Al", 0.3656, 0.7282, 0.8118], ["N", 0.4595, 0.0744, 0.6504], ["Al", 0.1279, 0.6761, 0.4908], ["Al", 0.3724, 0.6201, 0.5474], ["Al", 0.009, 0.3305, 0.5907], ["O", 0.138, 0.7027, 0.6003], ["Al", 0.0621, 0.8017, 0.5673], ["Al", 0.1695, 0.9398, 0.4918], ["O", 0.4162, 0.7706, 0.5308], ["Al", 0.9192, 0.592, 0.5366], ["O", 0.7021, 0.6308, 0.6231], ["N", 0.6523, 0.1225, 0.5703], ["Al", 0.6845, 0.0127, 0.7471], ["O", 0.7173, 0.0353, 0.8457], ["Al", 0.3941, 0.9236, 0.5171], ["Al", 0.5359, 0.6466, 0.6411], ["Al", 0.0764, 0.2009, 0.84], ["N", 0.9347, 0.1401, 0.8331], ["N", 0.6799, 0.2631, 0.8013], ["N", 0.1379, 0.2505, 0.7389], ["O", 0.2881, 0.7558, 0.9126], ["N", 0.0316, 0.3511, 0.6524], ["Al", 0.1901, 0.4085, 0.6416], ["O", 0.933, 0.7735, 0.7467], ["O", 0.2553, 0.0225, 0.5282], ["Al", 0.0242, 0.7455, 0.7043], ["N", 0.5523, 0.1211, 0.737], ["Al", 0.9389, 0.919, 0.6374], ["Al", 0.176, 0.871, 0.7593], ["O", 0.36, 0.169, 0.9259], ["O", 0.3974, 0.2748, 0.7726], ["Al", 0.5348, 0.4106, 0.5226]]}, "structure_after_r2scan": {"lattice_angstrom": [[11.361, 0.0, 0.0], [0.0, 11.361, 0.0], [0.0, 0.0, 32.466]], "sites_fractional": [["Ge", 0.9934, 0.0215, 0.4307], ["Ge", 0.3557, 0.2967, 0.4658], ["Ge", 0.9343, 0.4739, 0.4512], ["Ge", 0.2603, 0.7758, 0.4286], ["Ge", 0.5644, 0.0382, 0.4415], ["Ge", 0.755, 0.2647, 0.439], ["Ge", 0.4819, 0.4927, 0.4409], ["Ge", 0.7868, 0.7945, 0.431], ["Ge", 0.1156, 0.3793, 0.4039], ["Ge", 0.3879, 0.1386, 0.4044], ["Ge", 0.1168, 0.8854, 0.3874], ["Ge", 0.3784, 0.6266, 0.3934], ["Ge", 0.6201, 0.381, 0.3944], ["Ge", 0.8765, 0.1511, 0.3891], ["Ge", 0.6326, 0.8882, 0.391], ["Ge", 0.8699, 0.6208, 0.3934], ["Ge", 0.0121, 0.2651, 0.3494], ["Ge", 0.2628, 0.0111, 0.3527], ["Ge", 0.9982, 0.7448, 0.3494], ["Ge", 0.2428, 0.4979, 0.3532], ["Ge", 0.5003, 0.2506, 0.3514], ["Ge", 0.7576, 0.0109, 0.3487], ["Ge", 0.5044, 0.755, 0.3504], ["Ge", 0.746, 0.499, 0.3496], ["Ge", 0.125, 0.125, 0.3062], ["Ge", 0.375, 0.375, 0.3062], ["Ge", 0.125, 0.625, 0.3062], ["Ge", 0.375, 0.875, 0.3062], ["Ge", 0.625, 0.125, 0.3062], ["Ge", 0.875, 0.375, 0.3062], ["Ge", 0.625, 0.625, 0.3062], ["Ge", 0.875, 0.875, 0.3062], ["Ge", 0.0, 0.0, 0.2624], ["Ge", 0.25, 0.25, 0.2624], ["Ge", 0.0, 0.5, 0.2624], ["Ge", 0.25, 0.75, 0.2624], ["Ge", 0.5, 0.0, 0.2624], ["Ge", 0.75, 0.25, 0.2624], ["Ge", 0.5, 0.5, 0.2624], ["Ge", 0.75, 0.75, 0.2624], ["Ge", 0.125, 0.375, 0.2187], ["Ge", 0.375, 0.125, 0.2187], ["Ge", 0.125, 0.875, 0.2187], ["Ge", 0.375, 0.625, 0.2187], ["Ge", 0.625, 0.375, 0.2187], ["Ge", 0.875, 0.125, 0.2187], ["Ge", 0.625, 0.875, 0.2187], ["Ge", 0.875, 0.625, 0.2187], ["Ge", 0.0, 0.25, 0.175], ["Ge", 0.25, 0.0, 0.175], ["Ge", 0.0, 0.75, 0.175], ["Ge", 0.25, 0.5, 0.175], ["Ge", 0.5, 0.25, 0.175], ["Ge", 0.75, 0.0, 0.175], ["Ge", 0.5, 0.75, 0.175], ["Ge", 0.75, 0.5, 0.175], ["Ge", 0.125, 0.125, 0.1312], ["Ge", 0.375, 0.375, 0.1312], ["Ge", 0.125, 0.625, 0.1312], ["Ge", 0.375, 0.875, 0.1312], ["Ge", 0.625, 0.125, 0.1312], ["Ge", 0.875, 0.375, 0.1312], ["Ge", 0.625, 0.625, 0.1312], ["Ge", 0.875, 0.875, 0.1312], ["Ge", 0.005, 0.9928, 0.0879], ["Ge", 0.2513, 0.2481, 0.0866], ["Ge", 0.9933, 0.497, 0.0885], ["Ge", 0.2618, 0.7353, 0.0903], ["Ge", 0.5017, 1.0, 0.0868], ["Ge", 0.7578, 0.244, 0.0869], ["Ge", 0.4981, 0.5039, 0.0862], ["Ge", 0.7429, 0.7534, 0.0843], ["Ge", 0.1192, 0.3739, 0.0461], ["Ge", 0.366, 0.1105, 0.0413], ["Ge", 0.1377, 0.8604, 0.0508], ["Ge", 0.3658, 0.6138, 0.0382], ["Ge", 0.627, 0.3724, 0.0466], ["Ge", 0.8672, 0.0994, 0.0419], ["Ge", 0.6197, 0.8825, 0.0379], ["Ge", 0.8685, 0.6181, 0.0427], ["Ge", 0.0322, 0.2, 0.0117], ["Ge", 0.2943, 0.9275, 0.0052], ["Ge", 0.0232, 0.7275, 0.0093], ["Ge", 0.2042, 0.5071, 0.9942], ["Ge", 0.5156, 0.2316, 0.0069], ["Ge", 0.7281, 0.0246, 0.9881], ["Ge", 0.4649, 0.7738, 0.9991], ["Ge", 0.7425, 0.4861, 0.9934], ["N", 0.813, 0.0594, 0.7657], ["N", 0.9758, 0.5007, 0.5733], ["N", 0.94, 0.6424, 0.6642], ["N", 0.5546, 0.545, 0.4872], ["O", 0.4066, 0.9897, 0.8032], ["N", 0.0194, 0.8556, 0.8985], ["N", 0.2495, 0.2742, 0.5058], ["O", 0.4735, 0.7903, 0.8443], ["Al", 0.6917, 0.266, 0.5967], ["N", 0.5256, 0.4838, 0.8193], ["N", 0.0566, 0.8267, 0.5118], ["Al", 0.2751, 0.3283, 0.7313], ["O", 0.0475, 0.9863, 0.7679], ["Al", 0.527, 0.7968, 0.8987], ["Al", 0.7737, 0.3903, 0.5357], ["Al", 0.5405, 0.5828, 0.9253], ["N", 0.9774, 0.5915, 0.4851], ["N", 0.0414, 0.498, 0.7285], ["N", 0.4703, 0.6787, 0.775], ["N", 0.1582, 0.1159, 0.6494], ["N", 0.8805, 0.6679, 0.9129], ["O", 0.4575, 0.1634, 0.846], ["N", 0.843, 0.2733, 0.5697], ["Al", 0.1582, 0.3907, 0.8659], ["N", 0.5744, 0.4274, 0.7357], ["Al", 0.6337, 0.2933, 0.9406], ["O", 0.9293, 0.1414, 0.6987], ["N", 0.6227, 0.6576, 0.8807], ["Al", 0.6911, 0.5604, 0.7351], ["Al", 0.079, 0.3228, 0.9413], ["Al", 0.8939, 0.8647, 0.5016], ["Al", 0.9313, 0.0012, 0.7302], ["Al", 0.3268, 0.7689, 0.7054], ["Al", 0.8267, 0.2147, 0.7929], ["O", 0.4403, 0.9601, 0.5699], ["N", 0.6999, 0.0101, 0.6867], ["Al", 0.5423, 0.9325, 0.8267], ["N", 0.6687, 0.7133, 0.7042], ["N", 0.398, 0.4609, 0.5538], ["Al", 0.6349, 0.4, 0.6795], ["N", 0.1229, 0.539, 0.8902], ["Al", 0.94, 0.4774, 0.6859], ["N", 0.0925, 0.1696, 0.9632], ["Al", 0.4522, 0.5167, 0.7649], ["Al", 0.0553, 0.0846, 0.6054], ["Al", 0.3177, 0.1908, 0.6426], ["Al", 0.4264, 0.9144, 0.6583], ["N", 0.6304, 0.7733, 0.5529], ["Al", 0.6565, 0.6555, 0.5111], ["N", 0.8968, 0.9025, 0.4464], ["Al", 0.3322, 0.2356, 0.8241], ["Al", 0.746, 0.7485, 0.5914], ["Al", 0.9444, 0.7504, 0.865], ["N", 0.9709, 0.6385, 0.8234], ["Al", 0.4842, 0.3977, 0.5984], ["Al", 0.1526, 0.1099, 0.7627], ["Al", 0.2687, 0.616, 0.8965], ["N", 0.6755, 0.245, 0.6557], ["Al", 0.3972, 0.4821, 0.8523], ["N", 0.6747, 0.1451, 0.4638], ["N", 0.2969, 0.879, 0.4665], ["Al", 0.7574, 0.5727, 0.8956], ["N", 0.6502, 0.1706, 0.9827], ["N", 0.619, 0.8947, 0.7778], ["N", 0.2732, 0.8471, 0.6565], ["N", 0.3128, 0.3471, 0.8641], ["Al", 0.1335, 0.5072, 0.5572], ["Al", 0.8036, 0.1308, 0.665], ["N", 0.2227, 0.3908, 0.9561], ["N", 0.0776, 0.0675, 0.4741], ["O", 0.7906, 0.4658, 0.8558], ["Al", 0.6881, 0.4351, 0.8106], ["N", 0.7756, 0.9625, 0.9383], ["N", 0.2935, 0.3259, 0.6738], ["N", 0.9014, 0.7293, 0.5704], ["N", 0.6261, 0.3802, 0.5641], ["Al", 0.7731, 0.6355, 0.6678], ["Al", 0.3554, 0.3581, 0.9253], ["N", 0.1978, 0.1347, 0.8174], ["N", 0.5201, 0.7274, 0.9505], ["N", 0.5432, 0.8252, 0.6348], ["O", 0.8084, 0.9712, 0.5319], ["Al", 0.3006, 0.3276, 0.5576], ["Al", 0.0084, 0.5664, 0.9303], ["N", 0.7243, 0.6039, 0.7892], ["N", 0.4024, 0.517, 0.9096], ["N", 0.2457, 0.0048, 0.7325], ["Al", 0.4845, 0.0963, 0.5929], ["O", 0.0679, 0.1706, 0.5615], ["O", 0.7612, 0.5489, 0.5297], ["N", 0.5357, 0.9903, 0.4962], ["O", 0.4863, 0.3251, 0.9597], ["Al", 0.9829, 0.6282, 0.6109], ["N", 0.5119, 0.4711, 0.648], ["Al", 0.6775, 0.0282, 0.9002], ["Al", 0.8545, 0.7148, 0.7905], ["Al", 0.2688, 0.9908, 0.8318], ["N", 0.0833, 0.422, 0.8178], ["N", 0.1725, 0.737, 0.7296], ["O", 0.8512, 0.839, 0.829], ["O", 0.2241, 0.003, 0.8846], ["O", 0.216, 0.9581, 0.9579], ["Al", 0.3696, 0.4929, 0.6797], ["O", 0.0445, 0.9279, 0.5993], ["Al", 0.5432, 0.2753, 0.7608], ["N", 0.3958, 0.6735, 0.5998], ["O", 0.2337, 0.8481, 0.8093], ["Al", 0.2585, 0.6966, 0.6295], ["N", 0.17, 0.3781, 0.5866], ["Al", 0.92, 0.4752, 0.8226], ["Al", 0.6678, 0.8562, 0.6686], ["Al", 0.8107, 0.0999, 0.5675], ["N", 0.2869, 0.6062, 0.8364], ["N", 0.5274, 0.9598, 0.8931], ["N", 0.8785, 0.3647, 0.7827], ["N", 0.3124, 0.4864, 0.7372], ["N", 0.3988, 0.2409, 0.5929], ["Al", 0.5881, 0.1481, 0.5136], ["N", 0.212, 0.6019, 0.5227], ["Al", 0.4107, 0.0092, 0.7463], ["N", 0.1003, 0.623, 0.9756], ["Al", 0.6154, 0.1851, 0.8437], ["N", 0.746, 0.7756, 0.4853], ["Al", 0.6647, 0.8959, 0.5177], ["N", 0.4489, 0.8772, 0.7157], ["Al", 0.1796, 0.5711, 0.7188], ["N", 0.009, 0.9109, 0.6861], ["N", 0.6807, 0.4708, 0.9412], ["Al", 0.5584, 0.7809, 0.7427], ["Al", 0.0612, 0.222, 0.6839], ["Al", 0.1543, 0.1481, 0.5161], ["Al", 0.1722, 0.8702, 0.9117], ["Al", 0.8332, 0.995, 0.8184], ["O", 0.794, 0.8371, 0.6346], ["O", 0.0924, 0.2624, 0.8892], ["N", 0.6226, 0.1878, 0.8995], ["N", 0.8852, 0.0748, 0.6186], ["Al", 0.1229, 0.5803, 0.8316], ["N", 0.8275, 0.3688, 0.4759], ["Al", 0.0351, 0.376, 0.7644], ["Al", 0.1729, 0.9668, 0.6773], ["Al", 0.5737, 0.1224, 0.6796], ["O", 0.4963, 0.2745, 0.499], ["Al", 0.5823, 0.6446, 0.8223], ["Al", 0.8945, 0.8413, 0.9352], ["O", 0.4167, 0.6514, 0.686], ["Al", 0.4845, 0.806, 0.5802], ["N", 0.7734, 0.4863, 0.6914], ["O", 0.9358, 0.8358, 0.9862], ["N", 0.2184, 0.5593, 0.6602], ["Al", 0.2123, 0.0976, 0.9322], ["Al", 0.466, 0.1111, 0.8987], ["O", 0.9626, 0.4222, 0.9476], ["Al", 0.3547, 0.7336, 0.8121], ["N", 0.4441, 0.0762, 0.6493], ["Al", 0.1084, 0.6799, 0.4929], ["Al", 0.3584, 0.6239, 0.5467], ["Al", 0.9942, 0.337, 0.5909], ["O", 0.1232, 0.6978, 0.5978], ["Al", 0.0483, 0.8068, 0.5678], ["Al", 0.1605, 0.938, 0.4908], ["O", 0.4032, 0.772, 0.5293], ["Al", 0.903, 0.5991, 0.5358], ["O", 0.6885, 0.6333, 0.622], ["N", 0.6396, 0.1257, 0.5686], ["Al", 0.6689, 0.0187, 0.7451], ["O", 0.6849, 0.0318, 0.8424], ["Al", 0.386, 0.9255, 0.5171], ["Al", 0.52, 0.6501, 0.6413], ["Al", 0.0569, 0.1664, 0.8473], ["N", 0.91, 0.1318, 0.8356], ["N", 0.6644, 0.2702, 0.8015], ["N", 0.1242, 0.253, 0.7382], ["O", 0.2764, 0.762, 0.9093], ["N", 0.0139, 0.3538, 0.6516], ["Al", 0.1742, 0.4099, 0.6432], ["O", 0.91, 0.7772, 0.7459], ["O", 0.2486, 0.017, 0.5265], ["Al", 0.0057, 0.7505, 0.7049], ["N", 0.5366, 0.1258, 0.7361], ["Al", 0.923, 0.924, 0.6377], ["Al", 0.1628, 0.8755, 0.7603], ["O", 0.3469, 0.1725, 0.9265], ["O", 0.3791, 0.2757, 0.7728], ["Al", 0.5239, 0.4203, 0.5228]]}, "definitions": "The barrier for holes is the channel's valence edge less the insulator's, and that for electrons is the insulator's conduction edge less the channel's. By our own rule, the glass's valence edge passes over one filled level for every 20 anions, which in oxides usually puts it 0.2 to 0.7 eV under the highest, and with nitrogen can put it further. Its conduction edge passes over up to as many empty levels that are spread over fewer than ten atoms.", "notes_on_the_results": {"why_null": "Most of this design's stacks have no gap, so charge can cross their interfaces and pin the line-up. The mean barriers are left null, as are those of each stack with no gap."}, "run_times": ["r²SCAN and HSE06 on the channel's crystal in our DFT code (8 atoms): 44 s on 16 vCPUs (Intel Xeon).", "melt, quench and vibrations of the glass with PET-MAD, 6 runs (135 atoms): 2,981 to 3,969 s each on 4 vCPUs (AMD EPYC).", "r²SCAN relaxation of the glass in our DFT code, 6 runs (135 atoms): 101 to 313 s each on 16 vCPUs (AMD EPYC, Intel Xeon).", "levels of the glass in our DFT code, once with HSE06 and twice with dielectric-dependent PBE0, 6 runs (135 atoms): 125 to 267 s each on 16 vCPUs (AMD EPYC).", "melt and quench of the insulator on the channel with PET-MAD, 10 runs (273 atoms): 662 to 1,898 s each on 16 vCPUs (AMD EPYC, Intel Xeon).", "r²SCAN relaxation of the stack in our DFT code, 10 runs (273 atoms): 222 to 711 s each on 16 vCPUs (AMD EPYC, Intel Xeon)."]}